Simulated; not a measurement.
{"formula": "BaAg2SiSe2S2", "space_group": "C2", "property": "band gap", "method": {"name": "HSE06, without phonons or spin–orbit coupling, but for the values that name the coupling", "program": "dft", "known_error": "In our tests on 80 compounds of Cu or Ag, HSE06 missed the measured gap by 0.35 eV on average, and was usually too narrow."}, "notes": ["Coordinates of k are in the reciprocal axes of the conventional cell."], "structure": {"cell": {"a": 10.512, "b": 7.022, "c": 6.848, "beta": 129.98}, "sites": [["Ag", "4c", 0.1968, 0, 0.2116], ["Ba", "2a", 0, 0.4939, 0], ["Si", "2b", 0, 0.017, 0.5], ["Se", "4c", 0.1518, 0.817, 0.8416], ["S", "4c", 0.1547, 0.1906, 0.4742]], "relaxed_in": "r²SCAN+rVV10", "starting_structure": "a calculated one from the Open Quantum Materials Database"}, "values": {"band_gap_eV": 1.54, "gap_type": "indirect", "valence_top_at": "zone-boundary point k = (1, 0, 0)", "conduction_bottom_at": "Γ", "least_direct_gap_eV": 1.83, "least_direct_gap_at": "zone-boundary point k = (1, 0, 0)", "band_gap_with_spin_orbit_eV": 1.53}, "ground_state": {"method": "r²SCAN+rVV10", "program": "dft", "energy_above_hull_meV_per_atom": 12, "band_gap_eV": 0.99, "magnetic_order": "none"}, "notes_on_the_results": {"notes": ["The gap with spin–orbit coupling is HSE06's, less the 0.01 eV that the coupling takes from the gap in r²SCAN on this structure."]}, "run_times": {"this_property": ["HSE06 single point with band energies (8 atoms, 100 k-points, bands at 1 k-point): 20 s on 16 vCPUs (AMD EPYC).", "r²SCAN single point, 2 runs (8 atoms): 9 s (60 k-points) and 18 s (192 k-points) on 4 vCPUs (AMD EPYC).", "r²SCAN single point with band energies, 2 runs (8 atoms, 60 k-points): 14 s (bands at 22 k-points) and 29 s (bands at 116 k-points) on 4 vCPUs (AMD EPYC).", "r²SCAN+SOC single point with band energies (8 atoms, 60 k-points, with a search for the band edges over many further k-points): 34 s on 16 vCPUs (AMD EPYC).", "Together these used 19 vCPU-minutes.", "Of these, the runs added for a study of the band edges with spin–orbit coupling (methods run: r²SCAN, r²SCAN+SOC) used 14 vCPU-minutes.", "A calculation may also rest on runs that weren't added for it."]}}